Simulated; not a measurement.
{"material": "ZrRu on α-Ga₂O₃(0001)", "family": "contacts to zinc oxide and gallium oxide", "design": {"semiconductor": "alpha-Ga2O3", "face": "(0001)", "contact": "ZrRu"}, "name": "ZrRu on α-Ga₂O₃(0001)", "semiconductor": "alpha-Ga2O3", "semiconductor_face": "(0001)", "contact": "ZrRu", "contact_structure": "relaxed from COD 1539013", "contact_space_group": "Pm-3m", "spin": "none, so any magnetic order is left out", "terminating_element": null, "segregated_element": null, "method": "Periodic cells of alternating semiconductor and contact, each with two interfaces and its own orientation of the contact, which takes the strain. The learned potential PET-MAD chose each cell's endings and arrangement. Our DFT code then relaxed all but the semiconductor's middle in r²SCAN (PAW, 480 eV). A barrier joins r²SCAN's Fermi level to the bulk's HSE06 band edges through the electrostatic potential in that middle, with spin–orbit coupling in the valence edge. It and the interface energy are means of the cell's two interfaces. The interface energy is against the bulk semiconductor and the strained contact, whose strain energy is the learned potential's, at the chemical potentials given, which are in the middle of any range that is left free, and against the pure element for any added atoms. That with no reservoir has each cell at the potentials that favour it least, of those that the two crystals allow. A relaxation has settled once its forces are under 0.12 eV/Å and the next step promises under 0.03 eV, or once they are under 0.35 eV/Å and two steps have gained under 0.03 eV.", "check_against_measurements": {"summary": "This method failed its comparison with measurements on such contacts. Against published electron barriers of 28 contacts on ZnO and β-Ga₂O₃, it was 0.57 eV off (root mean square), and 0.28 eV too low on average. The difference between two contacts was 0.75 eV off, which is worse than the 0.25 eV of predicting none, as it makes barriers vary with the metal far more than measured ones do. Compounds and interface energies are unchecked. That comparison came before the search was made to favour stoichiometric faces, and a rerun of most of its cases was still worse than predicting none. The calculated gaps of ZnO and β-Ga₂O₃ are only 2.50 and 4.19 eV, against a measured 3.35 (as quoted in Allen's thesis, University of Canterbury, 2008) and 4.88 (as quoted by Mock et al., Physical Review B 96, 245205, 2017), so hole barriers are probably too low. So these values are this method's, and aren't known to be a real contact's.", "properties": {}}, "notes": ["every interface is clean and at 0 K; the search lets the outer 3 to 4 Å of each crystal mix, which for a reactive metal can take up most or all of the contact, as that may be only 11 Å thick", "the search is short and can miss the lowest arrangement, and the barriers have no image lowering or band bending", "the k-mesh is shifted to leave out the zone's centre, so states at a band's very edge aren't sampled; a negative barrier means that the Fermi level lies in the band, and its size is rough", "VASP supplied the band edges' small steps from the k-mesh to the true extrema, and the spin–orbit shift", "in choosing the cells, any more or less O than a stoichiometric face has was priced at whichever end of the semiconductor's range of chemical potentials favours it least"], "caution": "Some of these results are doubtful; see the notes after them.", "electron_barrier_eV": 0.04, "hole_barrier_eV": 4.58, "hse06_band_gap_eV": 4.62, "interface_energy_J_per_m2": -1.18, "interface_energy_with_no_reservoir_J_per_m2": -0.21, "values_are": "means over the cells", "cells_without_a_result": 0, "barrier_standard_error_eV": 0.27, "barrier_standard_error_is": "from the 0.27 eV by which such a contact's cells usually scatter", "chemical_potentials_against_the_elements_eV": {"Ga": -2.59, "O": -1.72, "Zr": -0.73, "Ru": -0.73}, "cells": [{"contact_face": "(111)", "contact_strains_percent": [-6.3, -6.3], "area_angstrom2": 64.5, "formula": "Ga60O92Ru24Zr30", "electron_barrier_eV": 0.04, "hole_barrier_eV": 4.58, "interface_energy_J_per_m2": -1.18, "rough_electron_barriers_at_the_semiconductors_upper_and_lower_faces_from_the_field_in_its_middle_eV": [-0.13, 0.21], "depth_of_the_deepest_atom_whose_bonding_differs_from_the_bulks_angstrom": 3.8, "k_mesh": [4, 4, 1], "largest_force_eV_per_angstrom": 0.069, "relaxation_settled": true, "thickest_mixed_layer_angstrom": 2.5, "contact_atoms": 54, "contact_atoms_over_3.6_angstrom_from_the_semiconductors": 22, "structure_from_the_learned_potential": {"lattice_angstrom": [[0.0, 8.633, 0.0], [-7.476, -4.317, 0.0], [2.033, 0.97, 38.079]], "species": ["Ru", "Ru", "Ru", "Ru", "Zr", "Zr", "Zr", "Zr", "Ru", "Ru", "Ru", "Ru", "Ga", "Ga", "O", "O", "Zr", "Zr", "Ga", "Zr", "Zr", "O", "O", "O", "O", "O", "O", "O", "O", "O", "Ga", "Ga", "Ga", "Ga", "Ga", "Ga", "O", "O", "O", "O", "O", "O", "O", "O", "O", "Ga", "Ga", "Ga", "Ga", "Ga", "Ga", "O", "O", "O", "O", "O", "O", "O", "O", "O", "Ga", "Ga", "Ga", "Ga", "Ga", "Ga", "O", "O", "O", "O", "O", "O", "O", "O", "O", "Ga", "Ga", "Ga", "Ga", "Ga", "Ga", "O", "O", "O", "O", "O", "O", "O", "O", "O", "Ga", "Ga", "Ga", "Ga", "Ga", "Ga", "O", "O", "O", "O", "O", "O", "O", "O", "O", "Ga", "Ga", "Ga", "Ga", "Ga", "Ga", "O", "O", "O", "O", "O", "O", "O", "O", "O", "Ga", "Ga", "Ga", "Ga", "Ga", "Ga", "O", "O", "O", "O", "O", "O", "O", "O", "O", "Ga", "Ga", "Ga", "Ga", "Ga", "Ga", "O", "O", "O", "O", "O", "O", "O", "O", "O", "Ga", "Ga", "Ga", "Ga", "Ga", "Ga", "O", "O", "O", "O", "O", "O", "O", "O", "Zr", "Zr", "Zr", "Zr", "O", "Zr", "Zr", "Ga", "Ga", "Ru", "Ga", "Ru", "Ru", "Ru", "Zr", "Zr", "Zr", "Zr", "Ru", "Ru", "Ru", "Ru", "Zr", "Zr", "Zr", "Zr", "Ru", "Ru", "Ru", "Ru", "Zr", "Zr", "Zr", "Zr", "Ru", "Ru", "Ru", "Ru", "Zr", "Zr", "Zr", "Zr"], "cartesian_positions_angstrom": [[-5.433, -0.1, -16.948], [-1.715, 2.045, -16.913], [-5.421, 4.218, -16.91], [-1.731, 6.323, -16.881], [-4.269, -2.22, -15.79], [-4.166, 2.049, -15.779], [-0.374, 4.251, -15.696], [-0.497, -0.254, -15.656], [-6.84, -2.373, -14.991], [-6.448, 2.105, -15.0], [-3.09, -0.157, -14.866], [-2.879, 4.304, -14.709], [-1.754, 1.974, -14.338], [-5.445, 4.345, -14.288], [-6.795, 0.416, -13.794], [-1.325, 7.781, -13.725], [-2.692, 6.464, -12.975], [-5.006, 0.105, -12.783], [-3.832, 3.163, -12.675], [-0.784, 3.876, -12.544], [-0.032, 8.57, -12.172], [-4.247, -1.595, -11.777], [-1.4, 5.611, -11.62], [-4.09, 1.548, -11.597], [-6.623, -0.158, -11.273], [-6.574, 2.797, -11.218], [-1.538, 2.621, -11.244], [-4.312, 4.174, -11.191], [-6.72, -2.859, -11.161], [-1.839, -0.302, -11.142], [-4.951, -2.842, -10.445], [-2.574, 1.357, -10.354], [-7.377, 1.355, -10.297], [-5.029, 2.966, -9.852], [-7.458, -1.582, -9.818], [-2.378, -1.365, -9.628], [-3.371, 5.778, -9.194], [-0.733, 4.365, -9.066], [-5.696, -1.582, -9.036], [-3.279, 2.715, -9.044], [-3.32, 0.119, -9.027], [-5.893, 1.45, -9.021], [-0.68, 7.012, -8.954], [-1.006, 1.364, -8.958], [-5.731, 4.474, -8.936], [-2.485, 4.292, -8.217], [-5.012, -0.006, -8.132], [-7.448, 4.314, -8.086], [-5.013, -2.884, -7.539], [-2.49, 1.444, -7.516], [0.003, 5.754, -7.485], [-3.988, 4.314, -6.81], [-4.217, -1.328, -6.792], [-1.755, 5.626, -6.8], [-6.5, -0.015, -6.771], [-1.727, 3.017, -6.777], [-1.529, -0.03, -6.759], [-4.23, 1.302, -6.747], [-6.706, 3.003, -6.73], [-6.733, -2.998, -6.729], [-0.008, 2.877, -5.883], [-2.505, -1.451, -5.89], [-4.965, 2.882, -5.897], [-4.98, 0.005, -5.285], [-7.476, -4.323, -5.269], [-2.492, 4.317, -5.329], [-3.245, -0.13, -4.508], [-0.766, 1.567, -4.507], [-3.464, 2.875, -4.524], [-5.728, 4.192, -4.512], [-3.255, 5.879, -4.523], [-5.959, -1.44, -4.513], [-0.755, 4.196, -4.524], [-5.746, 1.568, -4.507], [-0.981, 7.181, -4.51], [-2.492, 1.439, -3.657], [-4.984, -2.878, -3.657], [0.0, 5.755, -3.657], [0.0, 2.878, -3.064], [-2.492, -1.439, -3.064], [-4.984, 2.878, -3.064], [-6.72, 0.128, -2.24], [-1.736, 2.75, -2.24], [-6.498, -2.878, -2.24], [-1.736, 0.128, -2.24], [-4.228, -1.567, -2.24], [-1.513, 5.755, -2.24], [-4.228, 4.445, -2.24], [-6.72, 2.75, -2.24], [-4.005, 1.439, -2.24], [-4.984, 0.0, -1.417], [-7.476, -4.316, -1.417], [-2.492, 4.316, -1.417], [-2.492, 1.439, -0.823], [-4.984, 5.755, -0.823], [-7.476, 1.439, -0.823], [-0.757, 1.311, 0.0], [-5.741, -1.311, 0.0], [-0.979, 4.316, 0.0], [-3.249, 5.627, 0.0], [-0.757, 7.322, 0.0], [-3.471, 0.0, 0.0], [-5.741, 1.311, 0.0], [-3.249, 3.006, 0.0], [-5.963, 4.316, 0.0], [0.0, 2.878, 0.823], [-2.492, -1.439, 0.823], [-4.984, 2.878, 0.823], [-4.984, 0.0, 1.417], [-7.476, -4.316, 1.417], [-2.492, 4.316, 1.417], [-4.228, 1.567, 2.24], [-6.72, -0.128, 2.24], [-4.005, -1.439, 2.24], [-6.72, -2.75, 2.24], [-1.736, -0.128, 2.24], [-6.498, 2.878, 2.24], [-1.736, 5.884, 2.24], [-4.228, 4.188, 2.24], [-1.513, 2.878, 2.24], [-2.492, 1.439, 3.064], [-4.984, -2.878, 3.064], [0.0, 5.755, 3.064], [0.0, 2.878, 3.657], [-2.492, -1.439, 3.657], [-4.984, 2.878, 3.657], [-5.755, -1.569, 4.479], [-3.239, 0.128, 4.567], [-5.937, 1.446, 4.56], [-0.758, 7.067, 4.55], [-5.724, 4.424, 4.516], [-0.972, 1.456, 4.515], [-3.252, 2.752, 4.531], [-0.764, 4.453, 4.531], [-3.441, 5.728, 4.501], [-5.02, -0.028, 5.413], [-7.46, -4.297, 5.285], [-2.482, 4.301, 5.314], [-2.462, 1.479, 5.876], [-4.953, -2.905, 5.837], [-0.006, 5.762, 5.915], [-4.284, -1.367, 6.642], [-6.549, 0.059, 6.787], [-6.636, -3.02, 6.719], [-1.398, 0.068, 6.779], [-1.723, 3.03, 6.809], [-6.675, 2.974, 6.81], [-3.955, 4.329, 6.816], [-1.747, 5.742, 6.894], [-4.098, 1.354, 6.89], [-2.602, -1.27, 7.411], [-7.429, -1.433, 7.385], [-4.951, 2.892, 7.57], [-7.385, 4.217, 8.138], [-2.522, 4.517, 8.2], [-4.116, 0.255, 8.564], [-5.611, 4.193, 8.978], [-0.09, 1.639, 9.026], [-0.884, 4.199, 9.205], [-5.24, 1.724, 9.208], [-5.592, -0.664, 9.402], [-3.164, 3.135, 9.33], [-0.438, 7.061, 9.374], [-3.426, 5.835, 9.406], [-5.526, -2.599, 9.916], [-6.846, 0.843, 10.172], [-2.193, 7.266, 10.282], [-1.521, 2.478, 10.364], [-2.547, 0.659, 10.365], [-4.753, 3.204, 10.736], [-3.44, 0.791, 12.285], [-7.091, -1.226, 12.305], [-7.213, 3.003, 12.311], [-5.837, 5.138, 12.282], [-3.307, 5.181, 12.358], [-5.878, 0.899, 13.069], [-2.212, 2.959, 13.08], [-2.179, 7.327, 13.157], [-0.9, 5.163, 13.882], [-0.723, 0.86, 13.888], [-4.749, -1.488, 13.921], [-4.753, 3.193, 13.978], [-3.406, 0.85, 15.052], [-7.159, -1.282, 15.06], [-7.162, 2.998, 15.111], [-3.381, 5.169, 15.141], [-5.914, 5.181, 16.153], [-2.159, 7.336, 16.037], [-5.894, 0.848, 16.029], [-2.152, 3.002, 16.035], [-4.664, -1.306, 17.114], [-0.916, 0.857, 17.117], [-4.653, 3.012, 17.117], [-0.907, 5.168, 17.135], [-7.153, 2.989, 18.143], [-3.383, 5.175, 18.144], [-7.157, -1.28, 18.142], [-3.415, 0.851, 18.126], [-5.906, 5.157, 19.164], [-2.174, 7.333, 19.17], [-5.887, 0.857, 19.177], [-2.16, 3.013, 19.16], [-0.889, 5.186, 20.233], [-4.647, 3.026, 20.215], [-0.908, 0.845, 20.198], [-4.696, -1.326, 20.233]]}, "structure_relaxed_in_r2scan": {"lattice_angstrom": [[0.0, 8.633, 0.0], [-7.476, -4.317, 0.0], [2.027, 1.012, 37.975]], "species": ["Ru", "Ru", "Ru", "Ru", "Zr", "Zr", "Zr", "Zr", "Ru", "Ru", "Ru", "Ru", "Ga", "Ga", "O", "O", "Zr", "Zr", "Ga", "Zr", "Zr", "O", "O", "O", "O", "O", "O", "O", "O", "O", "Ga", "Ga", "Ga", "Ga", "Ga", "Ga", "O", "O", "O", "O", "O", "O", "O", "O", "O", "Ga", "Ga", "Ga", "Ga", "Ga", "Ga", "O", "O", "O", "O", "O", "O", "O", "O", "O", "Ga", "Ga", "Ga", "Ga", "Ga", "Ga", "O", "O", "O", "O", "O", "O", "O", "O", "O", "Ga", "Ga", "Ga", "Ga", "Ga", "Ga", "O", "O", "O", "O", "O", "O", "O", "O", "O", "Ga", "Ga", "Ga", "Ga", "Ga", "Ga", "O", "O", "O", "O", "O", "O", "O", "O", "O", "Ga", "Ga", "Ga", "Ga", "Ga", "Ga", "O", "O", "O", "O", "O", "O", "O", "O", "O", "Ga", "Ga", "Ga", "Ga", "Ga", "Ga", "O", "O", "O", "O", "O", "O", "O", "O", "O", "Ga", "Ga", "Ga", "Ga", "Ga", "Ga", "O", "O", "O", "O", "O", "O", "O", "O", "O", "Ga", "Ga", "Ga", "Ga", "Ga", "Ga", "O", "O", "O", "O", "O", "O", "O", "O", "Zr", "Zr", "Zr", "Zr", "O", "Zr", "Zr", "Ga", "Ga", "Ru", "Ga", "Ru", "Ru", "Ru", "Zr", "Zr", "Zr", "Zr", "Ru", "Ru", "Ru", "Ru", "Zr", "Zr", "Zr", "Zr", "Ru", "Ru", "Ru", "Ru", "Zr", "Zr", "Zr", "Zr", "Ru", "Ru", "Ru", "Ru", "Zr", "Zr", "Zr", "Zr"], "cartesian_positions_angstrom": [[-5.41, -0.151, -16.917], [-1.697, 1.991, -16.919], [-5.419, 4.161, -16.91], [-1.713, 6.264, -16.892], [-4.24, -2.279, -15.762], [-4.122, 2.052, -15.741], [-0.354, 4.172, -15.669], [-0.522, -0.356, -15.561], [-6.826, -2.482, -15.041], [-6.384, 2.031, -14.968], [-3.136, -0.165, -14.75], [-2.806, 4.353, -14.609], [-1.731, 1.975, -14.333], [-5.415, 4.291, -14.297], [-6.828, 0.397, -13.73], [-1.305, 7.798, -13.634], [-2.734, 6.5, -12.949], [-5.024, 0.127, -12.719], [-3.848, 3.183, -12.675], [-0.887, 3.956, -12.548], [0.022, 8.577, -12.161], [-4.196, -1.531, -11.594], [-1.471, 5.698, -11.488], [-4.104, 1.585, -11.513], [-6.69, -0.152, -11.186], [-6.576, 2.816, -11.126], [-1.513, 2.704, -11.123], [-4.304, 4.182, -11.133], [-6.706, -2.871, -11.09], [-1.776, -0.212, -11.088], [-4.946, -2.844, -10.416], [-2.556, 1.387, -10.348], [-7.408, 1.371, -10.268], [-5.025, 2.952, -9.856], [-7.457, -1.541, -9.848], [-2.399, -1.377, -9.714], [-3.391, 5.795, -9.098], [-0.731, 4.401, -8.96], [-5.71, -1.581, -8.969], [-3.285, 2.716, -8.976], [-3.297, 0.116, -8.988], [-5.91, 1.456, -8.96], [-0.731, 7.026, -8.9], [-0.985, 1.408, -8.882], [-5.723, 4.446, -8.872], [-2.495, 4.299, -8.211], [-5.002, -0.005, -8.136], [-7.457, 4.315, -8.098], [-5.012, -2.879, -7.543], [-2.482, 1.446, -7.527], [-0.005, 5.744, -7.494], [-3.99, 4.326, -6.754], [-4.226, -1.324, -6.736], [-1.748, 5.624, -6.731], [-6.491, -0.006, -6.715], [-1.738, 3.015, -6.718], [-1.525, -0.014, -6.703], [-4.22, 1.3, -6.709], [-6.721, 2.995, -6.688], [-6.722, -3.006, -6.678], [-0.007, 2.876, -5.888], [-2.502, -1.447, -5.892], [-4.97, 2.882, -5.906], [-4.981, 0.003, -5.297], [-7.477, -4.321, -5.283], [-2.491, 4.319, -5.331], [-3.251, -0.132, -4.474], [-0.759, 1.566, -4.47], [-3.469, 2.881, -4.488], [-5.733, 4.188, -4.478], [-3.25, 5.88, -4.484], [-5.961, -1.435, -4.475], [-0.757, 4.191, -4.485], [-5.74, 1.565, -4.474], [-0.982, 7.19, -4.471], [-2.492, 1.439, -3.657], [-4.984, -2.878, -3.657], [0.0, 5.755, -3.657], [0.0, 2.878, -3.064], [-2.492, -1.439, -3.064], [-4.984, 2.878, -3.064], [-6.72, 0.128, -2.24], [-1.736, 2.75, -2.24], [-6.498, -2.878, -2.24], [-1.736, 0.128, -2.24], [-4.228, -1.567, -2.24], [-1.513, 5.755, -2.24], [-4.228, 4.445, -2.24], [-6.72, 2.75, -2.24], [-4.005, 1.439, -2.24], [-4.984, 0.0, -1.417], [-7.476, -4.316, -1.417], [-2.492, 4.316, -1.417], [-2.492, 1.439, -0.823], [-4.984, 5.755, -0.823], [-7.476, 1.439, -0.823], [-0.757, 1.311, 0.0], [-5.741, -1.311, 0.0], [-0.979, 4.316, 0.0], [-3.249, 5.627, 0.0], [-0.757, 7.322, 0.0], [-3.471, 0.0, 0.0], [-5.741, 1.311, 0.0], [-3.249, 3.006, 0.0], [-5.963, 4.316, 0.0], [0.0, 2.878, 0.823], [-2.492, -1.439, 0.823], [-4.984, 2.878, 0.823], [-4.984, 0.0, 1.417], [-7.476, -4.316, 1.417], [-2.492, 4.316, 1.417], [-4.228, 1.567, 2.24], [-6.72, -0.128, 2.24], [-4.005, -1.439, 2.24], [-6.72, -2.75, 2.24], [-1.736, -0.128, 2.24], [-6.498, 2.878, 2.24], [-1.736, 5.884, 2.24], [-4.228, 4.188, 2.24], [-1.513, 2.878, 2.24], [-2.492, 1.439, 3.064], [-4.984, -2.878, 3.064], [0.0, 5.755, 3.064], [0.0, 2.878, 3.657], [-2.492, -1.439, 3.657], [-4.984, 2.878, 3.657], [-5.748, -1.563, 4.432], [-3.244, 0.135, 4.523], [-5.939, 1.445, 4.527], [-0.752, 7.071, 4.517], [-5.728, 4.425, 4.476], [-0.975, 1.444, 4.463], [-3.251, 2.753, 4.492], [-0.772, 4.464, 4.488], [-3.438, 5.718, 4.461], [-5.032, -0.027, 5.423], [-7.454, -4.292, 5.291], [-2.48, 4.297, 5.325], [-2.457, 1.471, 5.858], [-4.956, -2.919, 5.829], [-0.011, 5.775, 5.922], [-4.274, -1.375, 6.563], [-6.571, 0.034, 6.724], [-6.653, -3.002, 6.647], [-1.393, 0.054, 6.727], [-1.713, 3.024, 6.71], [-6.653, 2.977, 6.769], [-3.946, 4.336, 6.774], [-1.762, 5.754, 6.85], [-4.085, 1.351, 6.864], [-2.628, -1.252, 7.398], [-7.461, -1.437, 7.388], [-4.92, 2.904, 7.615], [-7.391, 4.179, 8.133], [-2.541, 4.578, 8.222], [-4.014, 0.339, 8.625], [-5.622, 4.214, 8.914], [-0.155, 1.623, 8.939], [-0.872, 4.185, 9.116], [-5.262, 1.734, 9.174], [-5.455, -0.649, 9.375], [-3.182, 3.125, 9.225], [-0.512, 7.062, 9.31], [-3.4, 5.882, 9.406], [-5.623, -2.586, 9.903], [-6.816, 0.768, 10.162], [-2.186, 7.244, 10.35], [-1.535, 2.494, 10.345], [-2.706, 0.626, 10.28], [-4.768, 3.191, 10.768], [-3.449, 0.782, 12.279], [-7.074, -1.215, 12.212], [-7.205, 2.975, 12.294], [-5.835, 5.111, 12.178], [-3.331, 5.173, 12.391], [-5.858, 0.904, 13.073], [-2.213, 2.945, 13.009], [-2.176, 7.333, 13.137], [-0.901, 5.137, 13.85], [-0.685, 0.875, 13.81], [-4.769, -1.513, 13.864], [-4.757, 3.222, 13.97], [-3.402, 0.851, 15.051], [-7.168, -1.282, 15.066], [-7.166, 2.987, 15.103], [-3.362, 5.17, 15.157], [-5.912, 5.178, 16.086], [-2.162, 7.356, 16.008], [-5.868, 0.842, 15.996], [-2.154, 2.981, 16.0], [-4.651, -1.306, 17.077], [-0.912, 0.851, 17.086], [-4.649, 3.008, 17.08], [-0.898, 5.16, 17.066], [-7.147, 2.988, 18.088], [-3.384, 5.163, 18.089], [-7.151, -1.296, 18.086], [-3.403, 0.85, 18.092], [-5.899, 5.153, 19.085], [-2.165, 7.324, 19.113], [-5.881, 0.841, 19.112], [-2.157, 3.014, 19.112], [-0.889, 5.177, 20.154], [-4.658, 3.013, 20.162], [-0.895, 0.843, 20.164], [-4.678, -1.336, 20.156]]}}], "notes_on_the_results": {"notes": ["in cell 1 one or more of the contact's atoms have at least four O neighbours, as in their oxide, which the mixed layer's thickness can miss; the barrier is that of this reacted interface", "at electron barriers under 0.27 eV the Fermi level is inside r²SCAN's own conduction band, whose electrons may hold the barrier up", "in its cell the two crystals have mixed, so the interface isn't abrupt: the barrier there is that of the mixed layer found, and not of the contact's own crystal and face, and the interface energy includes the heat of that reaction, as far as this thin cell and short search let it go", "the search could add or remove atoms at the chemical potentials given, as if from a reservoir, and the interface energy includes what that gained; had the two crystals been their only source, with pure elements left over, the same cells would give −0.21 J/m², or less if those elements reacted in turn"]}, "run_times": ["structure search with the learned potential PET-MAD (206 atoms): 1,172 s on 16 vCPUs (AMD EPYC).", "r²SCAN relaxation in our DFT code (206 atoms): 529 s on 16 vCPUs (Intel Xeon).", "r²SCAN single point in our DFT code (206 atoms): 2,278 s on 16 vCPUs (Intel Xeon)."]}